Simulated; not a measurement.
{"formula": "ScVGe", "space_group": "P4/nmm", "property": "relaxed structure and formation energy", "method": {"name": "r²SCAN", "program": "dft", "known_error": "On magnetic metals in our tests, it missed measured formation enthalpies by 0.08 eV per atom and volumes by 2% on average. Its competing phases and elements may have used any of our builds. Put on one zero, their energies agreed within 0.13 meV per atom in nine of ten, but about one magnetic run in fifty ended in another state."}, "notes": ["A learned potential took the relaxation's first steps, and DFT finished it. No distortion of lower symmetry was looked for, except any that an order of spins or orbitals brings, so the crystal may be unstable against one.", "The hull is built from a list of measured and predicted phases of these elements, in the same method. Most of those were relaxed by a learned potential and then loosely by DFT, which in a few left the potential's cell as it was.", "In our tests the cohesive energies of 22 transition metals missed by 0.4 eV per atom on average, and a compound carries its elements' errors in proportion.", "The states at the Fermi level are averaged over about 0.1 eV.", "The formation energy is relative to hcp Sc (ferromagnetic in r²SCAN, unlike the real metal; the moments lower that metal by about 40 meV per Sc atom), bcc V and diamond Ge."], "caution": "Some of these results are doubtful; see the notes after them.", "structure": {"origin_choice": 2, "cell": {"a": 3.753, "c": 7.25}, "sites": [["Sc", "2c", 0.25, 0.25, 0.3498], ["V", "2a", 0.75, 0.25, 0], ["Ge", "2c", 0.25, 0.25, 0.7526]], "relaxed_in": "r²SCAN", "before_relaxation": {"source": "a calculated one from the Alexandria database", "space_group": "P4/nmm", "origin_choice": 2, "cell": {"a": 3.774, "c": 7.232}, "sites": [["Sc", "2c", 0.25, 0.25, 0.349], ["V", "2a", 0.75, 0.25, 0], ["Ge", "2c", 0.25, 0.25, 0.7501]]}}, "values": {"formation_energy_eV_per_atom": -0.69, "energy_above_hull_meV_per_atom": 0, "cohesive_energy_eV_per_atom": 4.88, "band_gap_eV": 0.0, "states_at_fermi_level_per_eV_per_atom": 0.48, "unenhanced_sommerfeld_coefficient_mJ_per_K2_per_mol_of_atoms": 1.13, "density_g_per_cm3": 5.48, "volume_Å3_per_atom": 17.01, "magnetic_order": "ferromagnetic", "kind_of_order_is_decided_in_this_method": false, "net_moment_μB_per_formula_unit": 0.62, "dimensions_of_bonding": 3, "is_polar": false, "nearest_neighbours_Å": {"V–Ge": 2.6, "Sc–Ge": 2.76}, "neighbours": {"Sc": "5 Ge (4 at 2.76 and 1 at 2.92 Å), 4 V at 3.15 Å and 4 Sc at 3.43 Å", "V": "4 Ge at 2.60 Å, 4 V at 2.65 Å and 4 Sc at 3.15 Å [distorted cuboctahedron]", "Ge": "4 V at 2.60 Å and 5 Sc (4 at 2.76 and 1 at 2.92 Å)"}, "shortest_distances_of_other_pairs_Å": {"Ge–Ge": 3.75}, "lowest_mixture_of_other_formulas": [{"formula": "V3Ge", "space_group": "Pm-3n", "share_of_atoms": 0.444, "formation_energy_eV_per_atom": -0.384, "structure_is_from": "the Materials Project"}, {"formula": "Sc5Ge3", "space_group": "P6_3/mcm", "share_of_atoms": 0.296, "formation_energy_eV_per_atom": -0.919, "structure_is_from": "the Materials Project"}, {"formula": "Sc4Ge3", "space_group": "I-43d", "share_of_atoms": 0.259, "formation_energy_eV_per_atom": -0.928, "structure_is_from": "OQMD"}], "energy_above_that_mixture_meV_per_atom": -7}, "notes_on_the_results": {"notes": ["Another structure of this formula, one built by analogy with a form of ScMnGe, in space group P-62m, lies 23 meV per atom above the crystal.", "The relaxed crystal is itself among the listed phases, one from Alexandria.", "The magnetic order is undecided, since the lowest states are too close to rank with confidence. DFT often gives a metal weak moments that the real one lacks, so this one's may not be real."]}, "run_times": {"relaxation_and_ground_state": ["The learned potential PET-OMat, first guess at the structure, which DFT may not use (6 atoms): 8 s on 4 vCPUs (Intel Xeon).", "r²SCAN single point, 9 runs: from 7 s (6 atoms, 432 k-points, light settings) to 25 s (6 atoms, 968 k-points, spin-polarised) on 4 vCPUs (AMD EPYC), summing to 2.2 min.", "r²SCAN single point, 6 runs (spin-polarised): from 11 s (12 atoms, 256 k-points, light settings) to 37 s (24 atoms, 108 k-points, light settings) on 16 vCPUs (AMD EPYC), summing to 1.9 min.", "r²SCAN relaxation, 2 runs (spin-polarised): 8 s (6 atoms, 384 k-points, 5 steps) and 24 s (12 atoms, 484 k-points, 3 steps) on 16 vCPUs (AMD EPYC).", "r²SCAN single point with band energies (6 atoms, 968 k-points, bands at 205 k-points, spin-polarised): 12 s on 16 vCPUs (AMD EPYC).", "Together these used 51 vCPU-minutes."]}}